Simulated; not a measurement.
{"material": "amorphous Si₇₄Mg₁₈La₈ oxynitride with 27% N", "nominal_atomic_percent": {"La": 3.11, "Mg": 7.01, "N": 16.49, "O": 44.58, "Si": 28.81}, "how_its_cells_were_made": "The learned potential PET-MAD-S 1.6 cooled 6 melts of about 102 atoms (starting temperature 3600 to 4200 K) at 80 to 93 K/ps, with its pressure corrected to DFT's, to 45% of their starting temperature, and then to 300 K in a few ps. VASP, in r²SCAN+rVV10 without spin, then relaxed each glass's atoms and volume at 0 K. Springs kept the hot anions from pairing. So fast a quench leaves more disorder than a real glass has, and the composition may really crystallise or unmix.", "cell": "Number 4 of 6. One cell's values scatter about the glass's.", "atoms_in_the_cell": {"La": 3, "Mg": 7, "N": 17, "O": 46, "Si": 30}, "structure": {"method": "A learned potential's quench, last relaxed in r²SCAN+rVV10 by our DFT code.", "cubic_cell_side_angstrom": 11.022, "positions_angstrom": {"La": [[2.77, 8.11, 4.24], [6.03, 6.87, 5.79], [8.95, 10.29, 3.73]], "Mg": [[10.13, 6.95, 10.69], [5.04, 5.57, 0.83], [0.58, 2.25, 9.06], [0.0, 7.31, 2.32], [0.75, 2.42, 5.99], [6.94, 5.42, 9.7], [8.64, 2.1, 10.23]], "N": [[0.95, 6.32, 4.02], [1.87, 8.55, 1.99], [1.23, 9.8, 10.57], [2.91, 7.54, 10.38], [9.41, 0.08, 9.4], [6.42, 2.81, 7.04], [0.26, 10.15, 7.48], [2.57, 4.13, 3.59], [10.92, 10.76, 1.55], [9.62, 8.95, 10.71], [2.61, 9.22, 8.16], [2.18, 1.17, 7.86], [1.38, 4.46, 6.26], [7.47, 9.32, 8.37], [3.45, 6.29, 1.83], [6.88, 9.95, 10.62], [2.03, 1.49, 4.49]], "O": [[0.64, 7.65, 6.23], [2.8, 6.0, 8.15], [5.07, 10.06, 1.52], [3.79, 10.5, 3.72], [4.66, 1.6, 2.36], [0.24, 1.23, 10.67], [7.45, 4.64, 5.3], [9.01, 4.14, 3.17], [8.94, 4.17, 7.44], [3.82, 3.13, 6.69], [10.4, 8.4, 4.0], [7.54, 10.87, 2.11], [10.53, 1.71, 7.38], [8.88, 10.74, 6.59], [4.97, 4.27, 2.36], [7.03, 3.34, 9.69], [4.25, 6.14, 4.36], [4.52, 2.35, 9.04], [2.45, 10.32, 5.86], [4.83, 5.51, 9.96], [7.07, 8.37, 1.92], [10.02, 3.31, 9.64], [0.19, 5.28, 8.49], [9.44, 8.19, 7.22], [9.49, 6.13, 5.06], [4.42, 8.53, 6.1], [9.1, 1.54, 3.85], [6.71, 0.93, 8.98], [7.47, 8.79, 5.54], [4.8, 7.57, 8.41], [9.45, 2.18, 1.32], [6.89, 6.04, 0.68], [1.06, 2.34, 1.95], [2.68, 0.12, 1.45], [8.92, 5.78, 9.6], [7.07, 2.67, 2.37], [0.8, 6.55, 0.68], [4.59, 0.91, 5.72], [0.33, 3.44, 4.22], [9.29, 6.83, 1.58], [7.44, 6.28, 3.37], [5.47, 2.99, 4.5], [4.95, 10.22, 8.24], [0.5, 7.84, 8.91], [2.12, 3.57, 8.7], [6.67, 5.49, 7.6]], "Si": [[11.01, 8.45, 7.5], [3.2, 2.46, 8.07], [4.08, 0.08, 2.22], [6.12, 2.42, 8.72], [6.31, 10.38, 9.06], [5.11, 2.45, 5.97], [1.5, 10.01, 1.24], [7.42, 4.23, 6.9], [3.83, 6.56, 9.29], [1.84, 8.6, 9.56], [10.97, 1.44, 1.23], [6.67, 9.83, 1.27], [1.62, 2.71, 3.43], [1.3, 4.78, 4.64], [8.45, 5.26, 4.17], [8.23, 9.25, 6.88], [3.73, 5.21, 3.09], [4.19, 8.89, 7.66], [3.2, 0.44, 4.96], [1.62, 4.92, 7.81], [2.29, 7.16, 0.97], [8.42, 9.64, 9.82], [1.91, 10.6, 7.41], [9.99, 0.25, 7.72], [10.79, 7.12, 4.91], [7.71, 6.86, 1.8], [5.57, 2.83, 2.9], [9.74, 4.65, 8.8], [8.66, 2.59, 2.75], [10.62, 10.39, 10.68]]}}, "density": {"method": "The volume that VASP's r²SCAN+rVV10 gave after the learned potential's quench.", "known_error": "It was 4% from the measured density (root mean square) in 45 oxide glasses and dense films.", "g_per_cm3": 2.98}, "thermal_conductivity": {"method": "Calculated by the harmonic theory of Allen and Feldman, in r²SCAN+rVV10 without spin, by our plane-wave PAW DFT code. That relaxed the cell's atoms again at its volume, to 0.003 eV/Å, and found its force constants by perturbation theory, at 500 eV and Γ. They were interpolated to 4×4×4 wavevectors, with the long-ranged forces of the Born charges. A mode's diffusivity sums its couplings to the others by the heat flux, and we gave that sum's delta function a Gaussian's standard deviation of 1.5 meV, which is four spacings of the lower half of the modes. The modes have Bose–Einstein statistics, and the structure is frozen at every temperature. Anharmonicity, the long free paths of sound waves, any electrons' heat and a film's interfaces are left out.", "known_error": "It usually reads low, and it failed its check on films. For about 55 bulk oxide glasses at room temperature, it gave a median 0.8 of the measured value, and 0.65 to 1.1 for eight in ten. About a quarter of those were measured as diffusivities, which we multiplied by our own heat capacities. For 19 oxide and nitride films the median was 0.8 too, but that range was 0.5 to 1.6, and it predicted the changes between one laboratory's films no better than assuming none. In–Zn and In–Ga–Zn oxides read 0.45 to 0.75, and no oxide of Hf or Zr could be checked. Other temperatures are nearly unchecked, and the cold values can be much lower still, as Si₃N₄'s was at 100 K.", "at_300_k_w_per_m_k": 0.956, "along_x_y_and_z_at_300_k_w_per_m_k": [1.04, 0.936, 0.892], "by_temperature_w_per_m_k": {"100 K": 0.419, "150 K": 0.62, "200 K": 0.768, "250 K": 0.876, "300 K": 0.956, "400 K": 1.06, "500 K": 1.13, "600 K": 1.17}}, "dielectric_response": {"method": "Perturbation theory in r²SCAN+rVV10 by our DFT code, on a shifted 2×2×2 mesh, with the ions' part from the harmonic modes at Γ. One soft mode can dominate that part in a cell.", "known_error": "These weren't themselves checked against measurements. In 356 oxide cells both constants were a median 2% above those of a method in VASP, whose static constant erred by about 25% against measured oxides. That one was 1.6 to 1.8 times too high for five of nine films with much La or Zr, and only 0.4 to 0.6 of the four highest measured constants, those of Nb₂O₅, SrTa₂O₆, LaLuO₃ and a bismuth borate.", "electronic_dielectric_constant": 2.86, "static_dielectric_constant": 7.13, "mean_born_charges_e": {"La": 3.9, "Mg": 2.04, "N": -2.15, "O": -1.82, "Si": 3.15}}, "run_times": ["r²SCAN+rVV10 relaxation, perturbation theory with a field and Allen–Feldman sums in our DFT code (103 atoms): 443 s on 16 vCPUs (AMD EPYC)."]}